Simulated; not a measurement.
{"formula": "LiPdF4", "space_group": "P2_1/c", "property": "effective masses", "method": {"name": "r²SCAN without spin–orbit coupling or phonons, as the bare bands' conductivity masses, averaged over each edge's carriers at 300 K", "program": "The DFT code and BoltzTraP2 26.3.1"}, "notes": ["A carrier's mass is the harmonic mean over directions.", "The distance to the next band is the least at one k-point, among the states within 0.1 eV of the edge.", "The moments are held in their order, which a real crystal may have lost at 300 K. Another order, even of nearly the same energy, can halve or double a heavy mass.", "Values are capped at 50 mₑ. A heavier mass is only rough, and the interpolation's noise can make it far too light.", "The remaining notes are on the crystal's structure and ground state.", "r²SCAN can choose the wrong magnetic order, or give one to a crystal that really has none."], "caution": "Some of these results are doubtful; see the notes after them.", "structure": {"cell": {"a": 5.541, "b": 4.681, "c": 5.869, "beta": 113.98}, "sites": [["Li", "2a", 0, 0, 0], ["Pd", "2d", 0.5, 0, 0.5], ["F", "4e", 0.1637, 0.195, 0.3436], ["F", "4e", 0.3392, 0.7086, 0.6392]], "relaxed_in": "r²SCAN", "starting_structure": "a calculated one from the Open Quantum Materials Database"}, "values": {"electron_mass_mₑ": 3.2, "electron_masses_by_direction_mₑ": {"along c": 1.7, "along b": 2.9, "normal to the bc plane": "over 50"}, "electron_density_of_states_mass_mₑ": 9.0, "effective_density_of_conduction_states_at_300_K_per_cm3": 6.7e+20, "distance_to_the_next_conduction_band_of_its_spin_eV": 0.0, "hole_mass_mₑ": 19, "hole_masses_by_direction_mₑ": {"along b": 9.6, "at 8° from c": 23, "at 8° from the normal to the bc plane": "over 50"}, "hole_density_of_states_mass_mₑ": 17, "effective_density_of_valence_states_at_300_K_per_cm3": 1.8e+21, "distance_to_the_next_valence_band_of_its_spin_eV": 0.0}, "ground_state": {"method": "r²SCAN", "program": "dft", "energy_above_hull_meV_per_atom": 15, "magnetic_order": "antiferromagnetic"}, "notes_on_the_results": {"notes": ["Electrons: 1.72 mₑ along c, 2.86 along b and over 77 normal to the bc plane, with a harmonic mean of 3.17. Their density-of-states mass, with all bands and valleys, is 8.96 mₑ. Two bands of one spin meet at the edge, to within 5 meV.", "Holes: 9.60 mₑ along b, 23.3 at 8° from c and 99 at 8° from the normal to the bc plane, with a harmonic mean of 19.1. Their density-of-states mass, with all bands and valleys, is 17.3 mₑ. Two bands of one spin meet at the edge, to within 5 meV.", "The gap of these bands, 1.14 eV, is well under HSE06's, 2.81, so their edges may be other states than the real ones, or have other shapes.", "The magnetic cell is twice as large as the crystal's primitive cell. That folds the bands, so the next band can be the same one, brought from another wavevector.", "The remaining notes are on the crystal's structure and ground state.", "Without a U, the gap in r²SCAN of a compound with moments on an open d shell can be several times too narrow."], "on_the_method": {"known_error": "We have no test on magnets or on bands as narrow as its electrons' and holes', whose masses depend strongly on the functional, and whose real carriers often hop as small polarons."}}, "run_times": {"this_property": ["r²SCAN single point with band energies, 7 runs (24 atoms, 144 k-points, spin-polarised): from 14 s (bands at 60 k-points) to 96 s (bands at 320 k-points) on 16 vCPUs, summing to 4.5 min.", "BoltzTraP2, band interpolation and Boltzmann transport (24 atoms, 8 bands, 781 irreducible k-points): 28 s on 4 vCPUs (Intel Xeon).", "Together these used 73 vCPU-minutes."]}}